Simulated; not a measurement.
{"formula": "MgTaOsAl", "space_group": "F-43m", "property": "Bader charges", "method": {"name": "r²SCAN, with Bader's analysis of the density", "program": "our DFT code", "known_error": "In our tests on over 100 crystals, our DFT code's and VASP's mean charges of an element differed by 0.01 e in the median, and by about 0.3 e at most, in perchlorates, where our DFT code's match a calculation with all the electrons."}, "notes": ["A Bader charge is not an oxidation state: in a salt it's usually smaller, and in an alloy it also counts how the atoms share the space.", "Our own script averages the atoms' charges, and gives any maximum of the density on a bond between two like atoms of a non-metal or metalloid to those atoms.", "The values leave out spin–orbit coupling.", "The remaining notes are on the crystal's structure and ground state.", "In an intermetallic compound, boride, carbide or silicide of a transition metal, the gap in r²SCAN can be too wide as well as too narrow."], "values": {"mean_charges_e": {"Mg": 1.58, "Ta": 0.75, "Os": -3.82, "Al": 1.49}, "mean_basin_volumes_Å3": {"Mg": 5.0, "Ta": 16.3, "Os": 32.3, "Al": 8.2}}, "structure": {"cell": {"a": 6.279}, "sites": [["Mg", "4a", 0, 0, 0], ["Ta", "4c", 0.25, 0.25, 0.25], ["Os", "4b", 0.5, 0.5, 0.5], ["Al", "4d", 0.75, 0.75, 0.75]], "relaxed_in": "r²SCAN", "starting_structure": "a calculated one from the Open Quantum Materials Database"}, "ground_state": {"method": "r²SCAN", "program": "our DFT code", "energy_above_hull_meV_per_atom": 54, "magnetic_order": "none"}, "run_times": {"this_property": ["Our DFT code, r²SCAN single point with Bader charges (4 atoms, 9×9×9 k-mesh): 10 s on 4 vCPUs (Intel Xeon)."]}}